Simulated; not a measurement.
{"formula": "Ba4InIrO8", "space_group": "Cmmm", "property": "electronic permittivity and Born charges", "method": {"name": "HSE06 perturbation theory, with the ions held, on the structure from r²SCAN, in its magnetic order and averaged over that order's domains", "program": "dft", "known_error": "In our tests of HSE06 on 15 magnetic insulators, beside four in which it gave no value or didn't finish, the electronic permittivity was typically 6% from the measured one, and no crystal's mean error was much over 10%, except in two compounds of Eu, whose values were 20 and 51% too high, but no tested crystal had a moment on a 4d or 5d metal."}, "notes": ["The indices and the reflectance, at normal incidence, hold well below the gap and above the vibrations, and the polarisability is by Clausius and Mossotti's relation. A single permittivity is a mean over directions, and the single index and the reflectance follow from the mean electronic permittivity. The principal indices are listed lowest first, and the birefringence is their spread.", "Tensors have x along a and y in the plane of a and b, and a Born tensor is that of the atom at its site's listed position, with a row for each direction of the field. An element's sites are numbered in the structure's order.", "The structure's stability wasn't tested in HSE06.", "The values leave out spin–orbit coupling.", "The remaining notes are on the crystal's structure and ground state.", "The magnetic orders were compared without spin–orbit coupling, which is strong on Ir, and can change which is lowest.", "r²SCAN can choose the wrong magnetic order, or give one to a crystal that really has none."], "caution": "Some of these results are doubtful; see the notes after them.", "structure": {"cell": {"a": 5.904, "b": 13.144, "c": 5.906}, "sites": [["Ba", "4i", 0, 0.3572, 0], ["Ba", "4j", 0, 0.1421, 0.5], ["In", "2a", 0, 0, 0], ["Ir", "2c", 0.5, 0, 0.5], ["O", "4i", 0, 0.1606, 0], ["O", "4j", 0, 0.3515, 0.5], ["O", "8o", 0.2582, 0, 0.2645]], "relaxed_in": "r²SCAN", "starting_structure": "a guess, made by putting other elements into another crystal's structure, and relaxing or resizing it with learned potentials"}, "values": {"electronic_permittivity": 4.42, "refractive_index": 2.1, "principal_refractive_indices": [2.09, 2.108, 2.111], "birefringence": 0.02, "reflectance_below_the_gap": 0.126, "electronic_polarisability_Å3_per_formula_unit": 29.2, "electronic_permittivity_tensor": [[4.44, 0, 0], [0, 4.45, 0], [0, 0, 4.37]], "born_charges_e": [{"site": "Ba1", "mean": 2.67, "tensor": [[2.33, 0, 0], [0, 2.94, 0], [0, 0, 2.75]]}, {"site": "Ba2", "mean": 2.77, "tensor": [[2.9, 0, 0], [0, 3.01, 0], [0, 0, 2.41]]}, {"site": "In", "mean": 3.99, "tensor": [[4.48, 0, 0], [0, 2.92, 0], [0, 0, 4.57]]}, {"site": "Ir", "mean": 5.01, "tensor": [[5.06, 0, 0], [0, 5.32, 0], [0, 0, 4.66]]}, {"site": "O1", "mean": -2.54, "tensor": [[-2.35, 0, 0], [0, -2.92, 0], [0, 0, -2.34]]}, {"site": "O2", "mean": -2.48, "tensor": [[-1.72, 0, 0], [0, -4.0, 0], [0, 0, -1.71]]}, {"site": "O3", "mean": -2.47, "tensor": [[-2.96, 0, -1.21], [0, -1.58, 0], [-1.22, 0, -2.86]]}]}, "ground_state": {"method": "r²SCAN", "program": "dft", "energy_above_hull_meV_per_atom": 0, "magnetic_order": "antiferromagnetic"}, "notes_on_the_results": {"notes": ["Where the gap without exact exchange is narrow or closed, as it is here, HSE06's electronic permittivity can be far off.", "The remaining notes are on the crystal's structure and ground state.", "Without a U, the gap in r²SCAN of a compound with moments on an open d shell can be several times too narrow.", "By the formula's charges, its Ir has four 5d electrons, and in an octahedron spin–orbit coupling usually leaves such an ion with no moment (J = 0). So the real crystal may well have no moments on Ir, and no order of them. In our tests K₂OsBr₆ and Ba₂YIrO₆ kept their moments even with the coupling, though both are really non-magnetic (Warzanowski et al., doi:10.1103/PhysRevB.108.125120, 2023; and Hammerath et al., arXiv:1707.06027, 2017)."]}, "run_times": {"this_property": ["HSE06 single point (28 atoms, 18 k-points, spin-polarised): 59 s on 16 vCPUs (AMD EPYC).", "HSE06 DFPT permittivity and Born charges with their ground state (28 atoms, 18 k-points, further k-points of its own for the field's response, spin-polarised): 12 min on 32 vCPUs (AMD EPYC).", "Together these used 6.9 vCPU-hours."]}}